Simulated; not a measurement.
{"formula": "TlRe3Se4Cl2", "space_group": "P-1", "property": "self-trapping of a carrier as a small polaron", "of": {"carrier": "electron"}, "method": {"name": "r²SCAN+rVV10 supercell at one k-point, searched from several distortions in PBEsol, with the carrier's self-interaction avoided by taking its energy from an orbital of the distorted, neutral cell and its forces from a run with a twentieth of it", "program": "VASP 6.6.1, with our DFT code for the permittivities", "known_error": "In 34 cases in oxides and halides, of which only three were free holes, it agreed with measurement on whether a carrier traps itself."}, "notes": ["A starting distortion around a single atom was calculated for Re, and for no other element.", "Only a few of the crystal's bonds and sites were distorted, so a trap elsewhere isn't ruled out.", "The values leave out spin–orbit coupling.", "The remaining notes are on the crystal's structure and ground state.", "The gap in r²SCAN+rVV10 is typically 20 to 30% too narrow, by our tests."], "values": {"trapping_energy_eV": 0.0}, "structure": {"cell": {"a": 6.592, "b": 8.764, "c": 8.842, "alpha": 84.94, "beta": 82.5, "gamma": 68.87}, "sites": [["Tl", "2i", 0.2012, 0.1311, 0.4672], ["Re", "2i", 0.2757, 0.4204, 0.0244], ["Re", "2i", 0.3221, 0.6839, 0.1047], ["Re", "2i", 0.4068, 0.6032, 0.8158], ["Se", "2i", 0.0209, 0.7152, 0.942], ["Se", "2i", 0.2002, 0.4967, 0.3006], ["Se", "2i", 0.3628, 0.3423, 0.7505], ["Se", "2i", 0.4557, 0.8555, 0.8978], ["Cl", "2i", 0.0848, 0.9218, 0.2414], ["Cl", "2i", 0.2872, 0.7412, 0.5758]], "relaxed_in": "r²SCAN+rVV10", "starting_structure": "a calculated one from the Materials Project"}, "ground_state": {"method": "r²SCAN+rVV10", "program": "our DFT code", "energy_above_hull_meV_per_atom": 0, "magnetic_order": "none"}, "notes_on_the_results": {"notes": ["The supercell has 60 atoms, and its images lie 11.7 Å apart. In that cell, at one mean-value k-point, away from Γ, VASP relaxed five starting distortions with PBEsol, in which none bound the electron, and then the likeliest of them with r²SCAN+rVV10. In r²SCAN+rVV10, at that k-point, the undistorted cell's lowest empty orbital is 82% on Re and 16% on Se, counting only what lies within spheres about the atoms, which would miss much of it if it is s-like.", "No self-trapped electron was found. From the likeliest starting structure it spread too far to count as localised in both functionals, even when the forces that it exerts on the atoms were artificially increased. So the trapping energy is given as 0. A large polaron, wider than the cell, isn't ruled out."]}, "run_times": {"this_property": ["Our DFT code, r²SCAN single point (20 atoms, 24 k-points): 24 s on 4 vCPUs (AMD EPYC).", "Our DFT code, r²SCAN single point (20 atoms, 90 k-points): 25 s on 16 vCPUs (AMD EPYC).", "Our DFT code, r²SCAN single point with band energies, 3 runs (20 atoms, 24 k-points): from 10 s (bands at 15 k-points) to 29 s (bands at 118 k-points) on 16 vCPUs, summing to 65 s.", "Our DFT code, r²SCAN DFPT Γ-point phonons, permittivity and Born charges with their ground state (20 atoms, 36 k-points, further k-points of its own for the field's response): 8 s on one H100 GPU."]}}